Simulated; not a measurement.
{"formula": "K2HfTeSe2", "space_group": "Cmcm", "property": "refractive index and optical absorption", "method": {"name": "r²SCAN+rVV10 by independent particles, moved to HSE06's gap, without excitons, local fields, phonons or spin–orbit coupling", "program": "dft", "known_error": "In our tests on 54 crystals with direct gaps over 1.2 eV, it missed the refractive index measured below the gap by 3% on average, while Abbe numbers were about a quarter too high, and absorption near the edge was often only half the measured."}, "notes": ["If p, d or f levels of Te form a band edge, spin–orbit coupling mixes them, which can brighten a weak or forbidden transition, though not one that parity forbids, and can shrink the spread between polarisations.", "The onsets share the error of HSE06's gap. In our tests on 150 semiconductors to which it gave 1 to 4 eV, HSE06 missed the measured gap by 0.3 eV on average, and was up to about 1 eV too narrow in ionic ones.", "Coordinates of k are in the reciprocal axes of the conventional cell.", "The remaining notes are on the crystal's structure and ground state.", "The gap in r²SCAN+rVV10 is typically 20 to 30% too narrow, by our tests."], "caution": "Some of these results are doubtful; see the notes after them.", "values": {"refractive_index_at_long_wavelengths": 2.34, "electronic_permittivity": 5.45, "refractive_index_at_589_nm": 2.68, "refractive_index_at_589_nm_by_polarisation": {"along a": 2.41, "along b": 2.6, "along c": 2.99}, "birefringence_at_long_wavelengths": 0.222, "birefringence_at_589_nm": 0.58, "abbe_number": null, "onset_of_direct_absorption_at_1_per_μm_eV": 2.21, "onset_above_band_gap_eV": 0.47, "onset_of_direct_absorption_at_10_per_μm_eV": 2.38, "direct_absorption_at_589_nm_per_μm": 0.77, "efficiency_of_an_ideal_solar_cell_0.5_μm_thick_by_direct_absorption_percent": 18.0}, "structure": {"cell": {"a": 12.028, "b": 9.294, "c": 7.048}, "sites": [["K", "8g", 0.1653, 0.1837, 0.25], ["Hf", "4c", 0, 0.5779, 0.25], ["Te", "4c", 0, 0.8655, 0.25], ["Se", "8e", 0.35, 0, 0]], "relaxed_in": "r²SCAN+rVV10", "starting_structure": "a guess, made by putting other elements into another crystal's structure, and relaxing or resizing it with learned potentials"}, "ground_state": {"method": "r²SCAN+rVV10", "program": "dft", "energy_above_hull_meV_per_atom": 0, "magnetic_order": "none"}, "notes_on_the_results": {"notes": ["Every transition is moved up by 0.40 eV, which makes the least direct gap 1.74 eV, as in HSE06. That is also its band gap.", "The transition across r²SCAN+rVV10's least direct gap, at the zone-boundary point k = (1, 0, 0), is weak: its Kane energy 2|p|²/m is 0.09 eV, as a mean over polarisations (0.00 along a, 0.00 along b and 0.28 along c). The first transition at that point whose mean Kane energy is 1 eV or more lies 0.62 eV higher.", "Direct absorption that is under 1 per μm, but can still matter in a thick piece, begins at the least direct gap of 1.74 eV.", "Some polarisation reaches 1 per μm at 1.94 eV, and at 2.94 eV all of them do, a spread of 1.00 eV. By axis, it is first reached at 2.33 eV along a, 2.94 eV along b and 1.94 eV along c.", "Up to 9 eV, the mean ε₂, smoothed by 0.1 eV, has peaks of 3.1 at 2.5 eV, 8.2 at 3.9 eV and 6.3 at 6.9 eV.", "Light of 589 nm lies above the direct gap, so the index there is the real part of a complex one, which we haven't tested and which can change fast with the wavelength. The mean index doesn't rise from 656 nm to 486, where it is 2.58 and 2.42, so it has no Abbe number.", "Sunlight (AM1.5G) offers 21.4 mA/cm² above the band gap of 1.74 eV, of which a film 500 nm thick on a mirror, with no reflection at its front, absorbs 13.7. With only the radiative loss of a perfect absorber with that gap, a film's efficiency would be 18.0%.", "Spin–orbit coupling, which is left out, narrows the least direct gap by 0.05 eV, and may move the onsets by as much.", "The remaining notes are on the crystal's structure and ground state.", "The crystal's relaxation began in space group C2/c with 12 atoms in the primitive cell, and ended within 0.03 Å of the higher symmetry of space group Cmcm."]}, "run_times": {"this_property": ["HSE06 single point with band energies (12 atoms, 36 k-points, bands at 2 k-points): 27 s on 16 vCPUs (AMD EPYC).", "r²SCAN+rVV10 single point with independent-particle optics (12 atoms, 48 k-points, 12-point k-mesh for the optics, 171 bands, k·p interpolation between the k-points): 2.6 min on 4 vCPUs (Intel Xeon).", "r²SCAN+rVV10 single point with independent-particle optics (12 atoms, 48 k-points, 1 k-point for the optics, 30 empty bands): 80 s on 4 vCPUs (Intel Xeon).", "Together these used 23 vCPU-minutes."]}}